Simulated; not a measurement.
{"formula": "Tl2BaPaCl8", "space_group": "Pmmm", "property": "band gap", "method": {"name": "HSE06, without phonons or spin–orbit coupling", "program": "dft", "known_error": "We have no test on such magnets, and in our tests on four magnetic dioxides of actinides HSE06 missed the measured gap by 0.3 eV on average."}, "notes": ["Whether the gap is direct is judged in the zone of the magnetic cell, which is twice as large as the crystal's primitive cell and folds its bands.", "Spin–orbit coupling, which is left out, splits a partly filled f shell, and may change this gap markedly.", "The remaining notes are on the crystal's structure and ground state.", "Few compounds of Pa have been made, so a missing competing phase is likelier than usual.", "A partly filled 5f shell has several states in r²SCAN, and a calculation can end in one that is up to 0.1 eV per atom above the lowest, with another gap and another ranking of the magnetic orders.", "r²SCAN puts the filled 5f levels of protactinium too high and the empty ones too low, so the real gap may be much wider than r²SCAN's, as it was by 1.5 to 2 eV in our tests of three dioxides.", "r²SCAN+rVV10 can choose the wrong magnetic order, or give one to a crystal that really has none."], "caution": "The crystal's structure or ground state is in some doubt; see the notes after the results.", "values": {"band_gap_eV": 3.11, "gap_type": "indirect, but nearly direct", "least_direct_gap_eV": 3.12, "band_gap_with_spin_orbit_eV": null}, "structure": {"cell": {"a": 4.937, "b": 7.51, "c": 9.848}, "sites": [["Tl", "2q", 0, 0, 0.2484], ["Ba", "1f", 0.5, 0.5, 0], ["Pa", "1h", 0.5, 0.5, 0.5], ["Cl", "2m", 0, 0.2522, 0], ["Cl", "2n", 0, 0.2972, 0.5], ["Cl", "4v", 0.5, 0.278, 0.2814]], "relaxed_in": "r²SCAN+rVV10", "starting_structure": "a calculated one from the Alexandria database"}, "ground_state": {"method": "r²SCAN+rVV10", "program": "dft", "energy_above_hull_meV_per_atom": 53, "band_gap_eV": 0.93, "band_gap_with_spin_orbit_eV": 0.79, "magnetic_order": "antiferromagnetic"}, "notes_on_the_results": {"notes": ["HSE06 with spin–orbit coupling isn't set up here for magnets. The change that the coupling makes in r²SCAN+rVV10 would leave a gap of 2.97 eV, but what it does to this partly filled shell there needn't hold in HSE06.", "The remaining notes are on the crystal's structure and ground state.", "The crystal's relaxation began in space group P2/m with 12 atoms in the primitive cell, and ended within 0.03 Å of the higher symmetry of space group Pmmm.", "The crystal's strongest bonds, judged by their lengths, formed layers before its relaxation, and now form a three-dimensional network.", "The ground state's moments on protactinium are the spins alone, without the orbital moments that spin–orbit coupling brings. The real moments on protactinium, and their order, may be quite different, or they may vanish."]}, "run_times": {"this_property": ["HSE06 single point with band energies, with its SCF unconverged, 2 runs (24 atoms, 3×3×3 k-mesh, bands at 5 k-points, spin-polarised): 2.5 to 4.0 min each on 32 vCPUs (Intel Xeon).", "PBEsol+U single point, 2 runs (24 atoms, 4 k-points, spin-polarised): 30 to 44 s each on 4 vCPUs (Intel Xeon).", "PBEsol+U search for the lowest filling of the orbitals (24 atoms, 4 k-points, spin-polarised, light settings): 6.3 min on 4 vCPUs (Intel Xeon).", "HSE06 single point with band energies (24 atoms, 3×3×3 k-mesh, bands at 5 k-points, spin-polarised): 20 min on 32 vCPUs (Intel Xeon).", "Together these used 14 vCPU-hours."]}}